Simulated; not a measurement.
{"formula": "Hf5Mn4Al", "space_group": "P4/mmm", "property": "relaxed structure and formation energy", "method": {"name": "r²SCAN", "program": "our DFT code", "known_error": "On magnetic metals in our tests, it missed measured formation enthalpies by 0.08 eV per atom and volumes by 2% on average. Its competing phases and elements may have used any of our builds. Put on one zero, their energies agreed within 0.13 meV per atom in nine of ten, but about one magnetic run in fifty ended in another state."}, "notes": ["A learned potential took the relaxation's first steps, and DFT finished it. No distortion of lower symmetry was looked for, except any that an order of spins or orbitals brings, so the crystal may be unstable against one.", "The values with spin–orbit coupling rest on a further run, with no atom moved and the spins started along c. All the others leave it out. In our tests on six compounds, our DFT code and VASP differed by 0.01 eV per atom on average in the coupling's effect on the formation energy.", "The hull is built from a list of measured and predicted phases of these elements, in the same method. Most of those were relaxed by a learned potential and then loosely by DFT, which in a few left the potential's cell as it was.", "In our tests the cohesive energies of 22 transition metals missed by 0.4 eV per atom on average, and a compound carries its elements' errors in proportion.", "The states at the Fermi level are averaged over about 0.1 eV.", "A label such as Hf1 counts that element's sites, in the structure's order.", "The formation energy is relative to hcp Hf, antiferromagnetic δ-Mn (lower in r²SCAN than its usual form) and fcc Al.", "Our list of phases has no other structure of this formula, so none was compared.", "r²SCAN can give a metal moments that are too large, or that the real one lacks, and can choose the wrong order.", "r²SCAN's large moments on Mn made several metals' volumes over 5% too large in our tests."], "caution": "Some of these results are doubtful; see the notes after them.", "structure": {"cell": {"a": 3.214, "c": 16.349}, "sites": [["Hf", "1a", 0, 0, 0], ["Hf", "2g", 0, 0, 0.2068], ["Hf", "2g", 0, 0, 0.3909], ["Mn", "2h", 0.5, 0.5, 0.1013], ["Mn", "2h", 0.5, 0.5, 0.3014], ["Al", "1d", 0.5, 0.5, 0.5]], "relaxed_in": "r²SCAN", "before_relaxation": {"source": "a calculated one from the Alexandria database", "space_group": "P4/mmm", "cell": {"a": 3.197, "c": 16.119}, "sites": [["Hf", "1a", 0, 0, 0], ["Hf", "2g", 0, 0, 0.1962], ["Hf", "2g", 0, 0, 0.386], ["Mn", "2h", 0.5, 0.5, 0.0968], ["Mn", "2h", 0.5, 0.5, 0.2967], ["Al", "1d", 0.5, 0.5, 0.5]]}}, "values": {"formation_energy_eV_per_atom": -0.102, "energy_above_hull_meV_per_atom": 117, "cohesive_energy_eV_per_atom": 4.93, "band_gap_eV": 0.0, "states_at_fermi_level_per_eV_per_atom": 0.68, "unenhanced_sommerfeld_coefficient_mJ_per_K2_per_mol_of_atoms": 1.59, "density_g_per_cm3": 11.2, "volume_Å3_per_atom": 16.89, "magnetic_order": "antiferromagnetic", "kind_of_order_is_decided_in_this_method": true, "net_moment_μB_per_formula_unit": 0.0, "formation_energy_with_spin_orbit_eV_per_atom": -0.113, "band_gap_with_spin_orbit_eV": 0.0, "states_at_fermi_level_with_spin_orbit_per_eV_per_atom": 0.71, "dimensions_of_bonding": 3, "is_polar": false, "nearest_neighbours_Å": {"Hf–Mn": 2.7, "Hf–Al": 2.89}, "neighbours": {"Hf1": "8 Mn at 2.81 Å and 6 Hf (4 at 3.21 and 2 at 3.38 Å)", "Hf2": "8 Mn (4 at 2.75 and 4 at 2.85 Å) and 6 Hf (1 at 3.01, 4 at 3.21 and 1 at 3.38 Å)", "Hf3": "4 Mn at 2.70 Å, 4 Al at 2.89 Å and 6 Hf (1 at 3.01, 4 at 3.21 and 1 at 3.57 Å)", "Mn1": "8 Hf (4 at 2.81 and 4 at 2.85 Å) and 6 Mn (4 at 3.21, 1 at 3.27 and 1 at 3.31 Å)", "Mn2": "8 Hf (4 at 2.70 and 4 at 2.75 Å), 5 Mn (4 at 3.21 and 1 at 3.27 Å) and 1 Al at 3.25 Å", "Al": "8 Hf at 2.89 Å, 4 Al at 3.21 Å and 2 Mn at 3.25 Å"}, "lowest_mixture_of_other_formulas": [{"formula": "HfMn2", "space_group": "P6_3/mmc", "share_of_atoms": 0.6, "formation_energy_eV_per_atom": -0.192, "structure_is_from": "the Materials Project"}, {"formula": "Hf4Al3", "space_group": "P6/mmm", "share_of_atoms": 0.233, "formation_energy_eV_per_atom": -0.446, "structure_is_from": "the Materials Project"}, {"formula": "Hf", "share_of_atoms": 0.167}], "energy_above_that_mixture_meV_per_atom": 117}, "notes_on_the_results": {"notes": ["Against the structure on which the magnetic orders were first compared, the lowest one's relaxation strains the crystal by up to 2.0% and shifts atoms by up to 0.09 Å."]}, "run_times": {"relaxation_and_ground_state": ["The learned potential PET-OMat, first guess at the structure, which DFT may not use (10 atoms): 7 s on 4 vCPUs (AMD EPYC).", "Our DFT code, r²SCAN single point, 3 runs (10 atoms, spin-polarised): from 88 s (256 k-points, light settings) to 2.6 min (50 k-points) on 4 vCPUs, summing to 5.8 min.", "Our DFT code, r²SCAN single point, 2 runs (20 atoms, 128 k-points, spin-polarised, light settings): 22 to 27 s each on 16 vCPUs (AMD EPYC).", "Our DFT code, r²SCAN relaxation, 5 runs (10 atoms): from 15 s (256 k-points, 6 steps) to 83 s (256 k-points, spin-polarised, 10 steps) on 16 vCPUs, summing to 3.0 min.", "Our DFT code, r²SCAN single point, 11 runs (10 atoms): from 17 s (256 k-points, light settings) to 1.9 min (484 k-points, spin-polarised) on 4 vCPUs (Intel Xeon), summing to 12 min.", "Our DFT code, r²SCAN single point, 7 runs (spin-polarised, light settings): from 12 s (20 atoms, 128 k-points) to 66 s (40 atoms, 64 k-points) on 16 vCPUs, summing to 3.9 min.", "Our DFT code, r²SCAN single point with band energies (10 atoms, 484 k-points, bands at 145 k-points, spin-polarised): 27 s on 16 vCPUs (AMD EPYC).", "Our DFT code, r²SCAN single point with density of states (10 atoms, 162 k-points, 1,296-point k-mesh for the density of states, spin-polarised): 15 s on 16 vCPUs (AMD EPYC).", "Our DFT code, r²SCAN+SOC single point with density of states (10 atoms, 162 k-points, 1,296-point k-mesh for the density of states): 70 s on 16 vCPUs (Intel Xeon).", "Together these used 3.8 vCPU-hours."]}}